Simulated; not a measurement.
{"formula": "ZrSnTe", "space_group": "I4/mmm", "property": "plasma frequency and Fermi velocity", "method": {"name": "r²SCAN", "program": "The DFT code and BoltzTraP2 26.3.1", "known_error": "In our tests on 28 metals, its plasma frequencies missed the measured ones by 13% in the median and were mostly too high, most of all in the magnets Fe and FeSn, at 1.7 and 2.6 times the measured."}, "notes": ["BoltzTraP2 interpolated the bands from 14850 irreducible k-points. The sums over the Fermi surface are at 300 K, without spin–orbit coupling. The plasma frequency is Drude's, unscreened. All electrons are taken to have one mean free path λ, which isn't calculated. Correlations that make electrons heavier are left out."], "caution": "The crystal's structure or ground state is in some doubt; see the notes after the results.", "structure": {"cell": {"a": 4.105, "c": 17.534}, "sites": [["Zr", "4e", 0, 0, 0.1328], ["Sn", "4c", 0, 0.5, 0], ["Te", "4e", 0, 0, 0.3088]], "relaxed_in": "r²SCAN", "starting_structure": "a calculated one from the Alexandria database"}, "values": {"plasma_frequency_eV": 3.64, "rms_fermi_velocity_1e5_m_per_s": 4.55, "resistivity_times_mean_free_path_1e-16_ohm_m2": 22.1, "lowest_plasma_frequency_eV": 1.6, "highest_plasma_frequency_eV": 4.32, "resistivity_times_mean_free_path_along_best_axis_1e-16_ohm_m2": 17.4, "resistivity_times_mean_free_path_along_worst_axis_1e-16_ohm_m2": 47.6}, "ground_state": {"method": "r²SCAN", "program": "dft", "energy_above_hull_meV_per_atom": 93, "magnetic_order": "none"}, "notes_on_the_results": {"notes": ["The plasma frequency is 4.32 eV in the ab plane and 1.60 along c, with a root mean square of 3.64. On their own k-mesh, these sums have 0.60 states per eV and atom at the Fermi level.", "The resistivity times λ is 17.4 × 10⁻¹⁶ Ω m² in the ab plane and 47.6 along c, with a harmonic mean of 22.1.", "The remaining notes are on the crystal's structure and ground state.", "The crystal lies 93 meV per atom above another structure of this formula, one from the Materials Project in space group P4/nmm."]}, "run_times": {"this_property": ["r²SCAN single point with band energies, 2 runs (6 atoms, 400 k-points): 9 s (bands at 60 k-points) and 32 s (bands at 157 k-points) on 4 vCPUs (AMD EPYC).", "r²SCAN single point with band energies, 19 runs (6 atoms, 400 k-points): from 5 s (bands at 320 k-points) to 59 s (bands at 2,122 k-points) on 16 vCPUs, summing to 6.7 min.", "BoltzTraP2, band interpolation and Boltzmann transport, 5 runs (6 atoms, 5 bands): from 5 s (60 irreducible k-points) to 38 s (2,208 irreducible k-points) on 4 vCPUs (AMD EPYC), summing to 66 s.", "BoltzTraP2, band interpolation and Boltzmann transport, 2 runs (6 atoms, 5 bands): 3.1 min (6,664 irreducible k-points) and 19 min (14,850 irreducible k-points) on 32 vCPUs (Intel Xeon).", "Together these used 14 vCPU-hours."]}}